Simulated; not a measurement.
{"formula": "Cs7NaSi8", "space_group": "Pa-3", "property": "electric field gradients and quadrupole couplings", "method": {"name": "r²SCAN", "program": "dft", "known_error": "In our tests on 74 crystals, 83 quadrupole couplings of various elements lay typically 10% from the measured ones, and within 25% four times in five, though small ones can be far off."}, "notes": ["The gradients are for atoms at rest. Vzz is the tensor's principal value of largest size. A coupling is the size of eQVzz/h, for the isotope's tabulated quadrupole moment Q (Stone, IAEA, INDC(NDS)-0833, 2021). A site's number counts its element's sites in the structure's order.", "The remaining notes are on the crystal's structure and ground state.", "The gap in r²SCAN is typically 20 to 30% too narrow, by our tests."], "caution": "Some of these results are doubtful; see the notes after them.", "structure": {"cell": {"a": 13.559}, "sites": [["Cs", "4a", 0, 0, 0], ["Cs", "24d", 0.0435, 0.2262, 0.3119], ["Na", "4b", 0.5, 0.5, 0.5], ["Si", "8c", 0.3066, 0.3066, 0.3066], ["Si", "24d", 0.0619, 0.6962, 0.9238]], "relaxed_in": "r²SCAN", "starting_structure": "a calculated one from the Materials Project"}, "values": {"sites": {"Cs1": {"Vzz_1e21_V_per_m2": -2.1, "asymmetry": 0.0, "isotope": "133Cs", "quadrupole_coupling_size_MHz": 0.174, "highest_NQR_line_MHz": 0.037}, "Cs2": {"Vzz_1e21_V_per_m2": -4.84, "asymmetry": 0.97, "isotope": "133Cs", "quadrupole_coupling_size_MHz": 0.402, "highest_NQR_line_MHz": 0.077}, "Na": {"Vzz_1e21_V_per_m2": -2.2, "asymmetry": 0.0, "Vzz_axis": "along ⟨111⟩", "isotope": "23Na", "quadrupole_coupling_size_MHz": 5.54, "highest_NQR_line_MHz": 2.77}, "Si1": {"Vzz_1e21_V_per_m2": -1.12, "asymmetry": 0.0}, "Si2": {"Vzz_1e21_V_per_m2": -1.42, "asymmetry": 0.44}}}, "ground_state": {"method": "r²SCAN", "program": "dft", "energy_above_hull_meV_per_atom": 0, "magnetic_order": "none"}, "notes_on_the_results": {"notes": ["Among the atoms of Na, Vzz lies along 4 different directions.", "Where the asymmetry is near 1, Vzz's sign and axis say little."]}, "run_times": {"this_property": ["r²SCAN single point with electric field gradients (64 atoms, 3×3×3 k-mesh): 27 s on 16 vCPUs (AMD EPYC)."]}}